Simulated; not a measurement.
{"formula": "SrVMnP2", "space_group": "I-4m2", "property": "relaxed structure and formation energy", "method": {"name": "r²SCAN", "program": "dft", "known_error": "On magnetic metals in our tests, it missed measured formation enthalpies by 0.08 eV per atom and volumes by 2% on average. Its competing phases and elements may have used any of our builds. Put on one zero, their energies agreed within 0.13 meV per atom in nine of ten, but about one magnetic run in fifty ended in another state."}, "notes": ["A learned potential took the relaxation's first steps, and DFT finished it. No distortion of lower symmetry was looked for, except any that an order of spins or orbitals brings, so the crystal may be unstable against one.", "The hull is built from a list of measured and predicted phases of these elements, in the same method. Most of those were relaxed by a learned potential and then loosely by DFT, which in a few left the potential's cell as it was.", "In our tests the cohesive energies of 22 transition metals missed by 0.4 eV per atom on average, and a compound carries its elements' errors in proportion.", "The states at the Fermi level are averaged over about 0.1 eV.", "Our list of phases has no other structure of this formula, so none was compared.", "r²SCAN can give a metal moments that are too large, or that the real one lacks, and can choose the wrong order."], "values": {"formation_energy_eV_per_atom": -0.999, "energy_above_hull_meV_per_atom": 32, "cohesive_energy_eV_per_atom": 4.29, "band_gap_eV": 0.0, "states_at_fermi_level_per_eV_per_atom": 0.3, "unenhanced_sommerfeld_coefficient_mJ_per_K2_per_mol_of_atoms": 0.7, "density_g_per_cm3": 4.4, "volume_Å3_per_atom": 19.27, "magnetic_order": "ferrimagnetic", "kind_of_order_is_decided_in_this_method": true, "net_moment_μB_per_formula_unit": 2.0, "dimensions_of_bonding": 3, "is_polar": false, "nearest_neighbours_Å": {"Mn–P": 2.41, "V–P": 2.41, "Sr–P": 3.27}, "neighbours": {"Sr": "8 P at 3.27 Å [SrP₈ cube]", "V": "4 P at 2.41 Å and 4 Mn at 2.77 Å [VP₄ tetrahedron]", "Mn": "4 P at 2.41 Å and 4 V at 2.77 Å [MnP₄ tetrahedron]", "P": "2 V at 2.41 Å, 2 Mn at 2.41 Å and 4 Sr at 3.27 Å"}, "shortest_distances_of_other_pairs_Å": {"Sr–V": 3.7, "Sr–Mn": 3.7, "Sr–Sr": 3.92, "V–V": 3.92, "Mn–Mn": 3.92}, "lowest_mixture_of_other_formulas": [{"formula": "Sr2MnP2", "space_group": "Ibam", "share_of_atoms": 0.333, "formation_energy_eV_per_atom": -1.17, "structure_is_from": "our own calculations"}, {"formula": "SrMn2P2", "space_group": "I4/mmm", "share_of_atoms": 0.333, "formation_energy_eV_per_atom": -0.997, "structure_is_by_analogy": true}, {"formula": "V4P3", "space_group": "Cmcm", "share_of_atoms": 0.175, "formation_energy_eV_per_atom": -0.933, "structure_is_from": "the Materials Project"}, {"formula": "V12P7", "space_group": "P-6", "share_of_atoms": 0.158, "formation_energy_eV_per_atom": -0.916, "structure_is_from": "the Materials Project"}], "energy_above_that_mixture_meV_per_atom": 32}, "structure": {"cell": {"a": 3.917, "c": 12.556}, "sites": [["Sr", "2a", 0, 0, 0], ["V", "2c", 0, 0.5, 0.25], ["Mn", "2d", 0, 0.5, 0.75], ["P", "4e", 0, 0, 0.3612]], "relaxed_in": "r²SCAN", "before_relaxation": {"source": "a calculated one from the Alexandria database", "space_group": "I-4m2", "cell": {"a": 3.846, "c": 12.464}, "sites": [["Sr", "2a", 0, 0, 0], ["V", "2c", 0, 0.5, 0.25], ["Mn", "2d", 0, 0.5, 0.75], ["P", "4e", 0, 0, 0.3613]]}}, "notes_on_the_results": {"notes": ["Through its 8 P, Sr shares faces with 4 Sr, edges with 4 Sr, 4 V and 4 Mn, and corners with 8 V and 8 Mn. Through its 4 P, V shares edges with 4 Sr and 4 Mn, and corners with 8 Sr and 4 V (V–P–V 109°). Through its 4 P, Mn shares edges with 4 Sr and 4 V, and corners with 8 Sr and 4 Mn (Mn–P–Mn 109°).", "The formation energy is relative to fcc Sr (ferromagnetic in r²SCAN, unlike the real metal; the moments lower that metal by about 8 meV per Sr atom), bcc V, antiferromagnetic δ-Mn (lower in r²SCAN than its usual form) and black P (measured enthalpies usually start from red P or else from white P, which lies higher).", "Its electrons could fill whole bands, but these overlap the next by at least 1.93 eV."]}, "run_times": {"relaxation_and_ground_state": ["The learned potential PET-OMat, first guess at the structure, which DFT may not use (5 atoms): 10 s on 4 vCPUs (AMD EPYC).", "r²SCAN single point (5 atoms, 100 k-points, spin-polarised): 78 s on 4 vCPUs (AMD EPYC).", "r²SCAN relaxation (5 atoms, 400 k-points, spin-polarised, 5 steps): 21 s on 4 vCPUs (AMD EPYC).", "r²SCAN single point, 10 runs (spin-polarised): from 9 s (5 atoms, 400 k-points, light settings) to 27 s (10 atoms, 200 k-points, light settings) on 4 vCPUs (AMD EPYC), summing to 2.8 min.", "r²SCAN single point, 3 runs (spin-polarised, light settings): from 9 s (10 atoms, 288 k-points) to 23 s (20 atoms, 128 k-points) on 16 vCPUs (AMD EPYC), summing to 44 s.", "r²SCAN single point with band energies (5 atoms, 972 k-points, bands at 210 k-points, spin-polarised): 9 s on 16 vCPUs (AMD EPYC).", "r²SCAN single point with band energies, 3 runs (5 atoms, 972 k-points, spin-polarised): from 23 s to 26 s (both of those: bands at 15 k-points) on 4 vCPUs (AMD EPYC), summing to 74 s.", "Together these used 37 vCPU-minutes."]}}